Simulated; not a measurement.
{"material": "amorphous Zr₀.₇Nb₀.₃O₂.₁₅ on 4H-SiC", "family": "amorphous insulators on GaN and silicon carbide", "design": {"channel": "4H-SiC", "host": "Zr", "guest": "Nb", "share": 0.3, "nitrogen": 0}, "what": "one cell of amorphous Zr₀.₇Nb₀.₃O₂.₁₅", "formula": "Nb10Zr23O71", "method": "Quenched from the melt with the learned potential PET-MAD, which also gave the vibrations, and relaxed with its cell in r²SCAN (our DFT code). The gap with vibrations is from one snapshot, so its difference from the gap at rest is noisy. A gap is at Γ. It passes over one filled level for every 20 anions, and up to as many empty ones that are spread over fewer than ten atoms. The optical permittivity is from r²SCAN in VASP.", "check_against_measurements": {"summary": "Barriers for holes were compared with 18 photoemission values from three groups, mostly of simple oxides on GaN. A change of insulator within one group's values was 0.63 eV off, against 1.03 eV for predicting no change, but among the metal oxides alone it was hardly better than predicting no change. Barriers for electrons failed the same check (1.6 eV off, no better than no change), and oxynitrides, the interface's own dipole and the other properties are unchecked.", "properties": {"barrier for holes": {"bar": "missed, with an error in a change of 0.63 eV, where 0.5 was allowed and predicting no change gives 1.03", "least_change_taken_as_resolved": "0.65 eV"}}, "failed": {"barrier for electrons": "an error in a change of 1.63 eV, against a bar of 0.50 and 1.60 for predicting no change"}}, "known_limit": "Against 12 measured cases on GaN and SiC, ten of this method's conduction edges were within about 0.8 eV, as often high as low. MgO's was about 3 eV too low, and that of an oxide of Al and Ti 1.5 eV too high. So a change in the barrier for electrons between insulators was no better than predicting none.", "caveats": ["By our own rule, a cell is partly crystallised if its cations' strongest Bragg peak is over half a perfect crystal's. Glassy ones have 0.15 to 0.4 of it, and some lie between.", "The hybrid's gaps of these glasses can miss those of real films by about 2 eV either way. Silica's is 9.9 eV against a measured 8.9 (Afanas'ev and Stesmans, 2000), and MgO's barriers on GaN are 2.3 eV for holes and 0.1 for electrons, against a measured 1.2 and 2.8 (Supardan and colleagues, 2019)."], "quench_ps": 14.7, "partly_crystallised": false, "density_g_cm3": 4.874, "optical_permittivity_zz": 4.43, "gap_ev": {"r2scan": 3.648, "hse06": 4.706, "dielectric_dependent_pbe0": 5.252, "dielectric_dependent_pbe0_with_vibrations": 5.139}, "cations": {"Nb": {"anions_around": 5.8, "median_bond_angstrom": 1.968}, "Zr": {"anions_around": 6.609, "median_bond_angstrom": 2.142}}, "largest_force_left_ev_angstrom": 0.028, "structure_from_learned_potential": {"lattice_angstrom": [[11.268, 0.0, 0.0], [0.0, 11.268, 0.0], [0.0, 0.0, 11.268]], "sites_fractional": [["O", 0.8975, 0.9966, 0.7357], ["Nb", 0.0747, 0.3549, 0.8995], ["Zr", 0.7263, 0.0833, 0.655], ["O", 0.5914, 0.1062, 0.0734], ["Nb", 0.36, 0.1646, 0.2912], ["O", 0.1228, 0.5146, 0.926], ["O", 0.4003, 0.6777, 0.3963], ["Nb", 0.2708, 0.5177, 0.0054], ["O", 0.6416, 0.9448, 0.737], ["O", 0.9749, 0.8729, 0.9142], ["Zr", 0.0274, 0.8619, 0.7424], ["O", 0.4904, 0.6613, 0.6307], ["O", 0.4284, 0.8426, 0.7993], ["O", 0.689, 0.7283, 0.6038], ["O", 0.9148, 0.4166, 0.9616], ["Zr", 0.5257, 0.9362, 0.1147], ["O", 0.7075, 0.3183, 0.0028], ["O", 0.5617, 0.4899, 0.4466], ["Zr", 0.0663, 0.2091, 0.2013], ["O", 0.1744, 0.7085, 0.0223], ["O", 0.595, 0.6428, 0.1957], ["Zr", 0.8195, 0.797, 0.5019], ["O", 0.1614, 0.2036, 0.8344], ["O", 0.8455, 0.0368, 0.043], ["O", 0.6891, 0.3719, 0.2232], ["O", 0.4676, 0.0144, 0.2824], ["O", 0.3817, 0.2424, 0.44], ["O", 0.2776, 0.8206, 0.5651], ["O", 0.3907, 0.0199, 0.5485], ["O", 0.0166, 0.3639, 0.7342], ["Zr", 0.3206, 0.8071, 0.9545], ["Zr", 0.5902, 0.7618, 0.7526], ["Zr", 0.5399, 0.0724, 0.8739], ["O", 0.7708, 0.0759, 0.2996], ["O", 0.6127, 0.1583, 0.4959], ["O", 0.0781, 0.2302, 0.5527], ["O", 0.4752, 0.4606, 0.0648], ["Zr", 0.304, 0.9326, 0.6964], ["O", 0.2813, 0.3678, 0.9364], ["Zr", 0.636, 0.3403, 0.3898], ["O", 0.7327, 0.5617, 0.0496], ["O", 0.7847, 0.4732, 0.7294], ["O", 0.2224, 0.805, 0.3187], ["O", 0.3172, 0.3079, 0.6368], ["O", 0.8696, 0.8176, 0.3247], ["Zr", 0.295, 0.178, 0.9658], ["Nb", 0.8216, 0.1962, 0.98], ["O", 0.5401, 0.849, 0.4449], ["O", 0.6068, 0.6163, 0.8731], ["Zr", 0.4387, 0.1807, 0.6148], ["Nb", 0.0056, 0.7284, 0.0241], ["O", 0.6643, 0.8875, 0.221], ["Zr", 0.245, 0.6234, 0.326], ["Zr", 0.8663, 0.9576, 0.2074], ["O", 0.371, 0.6235, 0.9296], ["Zr", 0.3599, 0.8786, 0.425], ["O", 0.267, 0.5397, 0.1733], ["O", 0.3931, 0.0077, 0.975], ["Zr", 0.8456, 0.4252, 0.1359], ["O", 0.8293, 0.8052, 0.0772], ["O", 0.0198, 0.048, 0.2625], ["O", 0.9578, 0.6558, 0.8766], ["O", 0.1903, 0.0859, 0.1115], ["O", 0.3643, 0.2326, 0.1364], ["Zr", 0.031, 0.155, 0.7093], ["Nb", 0.5557, 0.6612, 0.4808], ["O", 0.0406, 0.8596, 0.1471], ["O", 0.7827, 0.3548, 0.4882], ["Nb", 0.5506, 0.6056, 0.0392], ["O", 0.3056, 0.8823, 0.1235], ["O", 0.6219, 0.9182, 0.9596], ["Zr", 0.6328, 0.0097, 0.3792], ["Nb", 0.8746, 0.3848, 0.6269], ["O", 0.951, 0.2033, 0.8811], ["Nb", 0.99, 0.5107, 0.3688], ["Zr", 0.2162, 0.318, 0.4943], ["Zr", 0.7982, 0.5811, 0.8758], ["O", 0.2019, 0.2472, 0.3157], ["O", 0.8398, 0.5377, 0.2959], ["O", 0.9434, 0.607, 0.1158], ["O", 0.7661, 0.7579, 0.8248], ["Zr", 0.5511, 0.2808, 0.1002], ["O", 0.8912, 0.2425, 0.1341], ["O", 0.3762, 0.0914, 0.7664], ["Zr", 0.7938, 0.9217, 0.9013], ["O", 0.005, 0.3844, 0.2594], ["O", 0.5272, 0.2344, 0.2798], ["O", 0.1125, 0.2873, 0.0492], ["O", 0.0614, 0.6477, 0.3303], ["Nb", 0.1738, 0.9393, 0.2083], ["O", 0.7086, 0.6859, 0.3977], ["O", 0.9599, 0.7768, 0.6041], ["O", 0.1983, 0.8418, 0.8209], ["O", 0.7561, 0.9638, 0.516], ["O", 0.9624, 0.499, 0.5339], ["O", 0.4669, 0.2307, 0.9355], ["O", 0.1262, 0.0034, 0.6784], ["Zr", 0.7646, 0.6971, 0.2178], ["O", 0.8563, 0.2137, 0.6575], ["O", 0.1826, 0.4811, 0.425], ["O", 0.5845, 0.1794, 0.7187], ["O", 0.4825, 0.7663, 0.0462], ["O", 0.7327, 0.105, 0.8621], ["O", 0.2594, 0.024, 0.3406]]}, "structure_after_r2scan": {"lattice_angstrom": [[11.479, 0.059, -0.067], [0.059, 11.13, 0.071], [-0.067, 0.071, 11.104]], "sites_fractional": [["O", 0.893, 0.9869, 0.7311], ["Nb", 0.0417, 0.3593, 0.9003], ["Zr", 0.727, 0.0822, 0.6562], ["O", 0.6499, 0.1207, 0.0611], ["Nb", 0.375, 0.1603, 0.2927], ["O", 0.1404, 0.4899, 0.8757], ["O", 0.3943, 0.6834, 0.3937], ["Nb", 0.2488, 0.4884, 0.0119], ["O", 0.6164, 0.9485, 0.727], ["O", 0.9835, 0.8679, 0.9138], ["Zr", 0.0233, 0.8487, 0.7368], ["O", 0.4792, 0.6741, 0.6342], ["O", 0.4125, 0.8372, 0.8021], ["O", 0.6801, 0.72, 0.6072], ["O", 0.9035, 0.4359, 0.9605], ["Zr", 0.5382, 0.9013, 0.1162], ["O", 0.7177, 0.3321, 0.0141], ["O", 0.5459, 0.4967, 0.4462], ["Zr", 0.0811, 0.2292, 0.1981], ["O", 0.1623, 0.672, 0.0213], ["O", 0.5909, 0.7097, 0.1717], ["Zr", 0.8071, 0.7918, 0.504], ["O", 0.1461, 0.2128, 0.8535], ["O", 0.8613, 0.0288, 0.0491], ["O", 0.6921, 0.3696, 0.2416], ["O", 0.4721, 0.9989, 0.2716], ["O", 0.4049, 0.2553, 0.4355], ["O", 0.2628, 0.8316, 0.5406], ["O", 0.3831, 0.0249, 0.5463], ["O", 0.0022, 0.362, 0.7273], ["Zr", 0.2956, 0.7687, 0.9313], ["Zr", 0.5832, 0.7704, 0.7539], ["Zr", 0.554, 0.0671, 0.8825], ["O", 0.7932, 0.0853, 0.3116], ["O", 0.6158, 0.1599, 0.507], ["O", 0.0994, 0.2232, 0.563], ["O", 0.5064, 0.462, 0.1008], ["Zr", 0.2938, 0.9271, 0.6848], ["O", 0.3134, 0.3516, 0.9611], ["Zr", 0.6172, 0.3393, 0.4017], ["O", 0.7257, 0.5674, 0.068], ["O", 0.7746, 0.4759, 0.7414], ["O", 0.2518, 0.8119, 0.2625], ["O", 0.3297, 0.3068, 0.639], ["O", 0.8721, 0.8113, 0.3307], ["Zr", 0.3136, 0.1687, 0.9554], ["Nb", 0.8064, 0.1863, 0.9943], ["O", 0.5352, 0.8513, 0.4425], ["O", 0.5969, 0.6242, 0.8837], ["Zr", 0.4455, 0.1771, 0.6219], ["Nb", 0.0024, 0.7204, 0.0308], ["O", 0.6872, 0.9046, 0.2263], ["Zr", 0.244, 0.6259, 0.3196], ["Zr", 0.8787, 0.9598, 0.219], ["O", 0.3677, 0.5913, 0.947], ["Zr", 0.363, 0.8811, 0.4066], ["O", 0.2688, 0.5218, 0.1821], ["O", 0.4317, 0.0194, 0.0142], ["Zr", 0.8385, 0.4255, 0.1482], ["O", 0.8351, 0.8008, 0.0758], ["O", 0.0368, 0.0563, 0.2446], ["O", 0.9523, 0.6517, 0.8814], ["O", 0.1932, 0.1194, 0.0973], ["O", 0.3848, 0.2304, 0.1441], ["Zr", 0.0274, 0.1563, 0.7152], ["Nb", 0.5472, 0.6674, 0.4838], ["O", 0.0389, 0.8526, 0.1545], ["O", 0.7573, 0.368, 0.5005], ["Nb", 0.5327, 0.6108, 0.0403], ["O", 0.2282, 0.9071, 0.0253], ["O", 0.6279, 0.9006, 0.961], ["Zr", 0.6419, 0.0273, 0.3665], ["Nb", 0.859, 0.3913, 0.6309], ["O", 0.9289, 0.2085, 0.8819], ["Nb", 0.9948, 0.5206, 0.3759], ["Zr", 0.2257, 0.3187, 0.4957], ["Zr", 0.7907, 0.5826, 0.8892], ["O", 0.2163, 0.2505, 0.3184], ["O", 0.8439, 0.5454, 0.3039], ["O", 0.9437, 0.5957, 0.1205], ["O", 0.7624, 0.7583, 0.824], ["Zr", 0.5651, 0.2769, 0.1036], ["O", 0.9046, 0.2487, 0.1263], ["O", 0.3742, 0.0869, 0.7836], ["Zr", 0.8076, 0.9137, 0.9075], ["O", 0.0003, 0.3805, 0.2829], ["O", 0.5553, 0.199, 0.2834], ["O", 0.1123, 0.3565, 0.0633], ["O", 0.0696, 0.6587, 0.3306], ["Nb", 0.1716, 0.9497, 0.1756], ["O", 0.6962, 0.6863, 0.3934], ["O", 0.95, 0.7663, 0.6], ["O", 0.1905, 0.7976, 0.7828], ["O", 0.7474, 0.9612, 0.5143], ["O", 0.9483, 0.5037, 0.537], ["O", 0.4877, 0.2298, 0.9408], ["O", 0.1244, 0.0001, 0.6948], ["Zr", 0.763, 0.7013, 0.2199], ["O", 0.857, 0.2124, 0.6456], ["O", 0.1785, 0.4847, 0.4308], ["O", 0.5877, 0.1824, 0.7285], ["O", 0.4336, 0.766, 0.0532], ["O", 0.7402, 0.0883, 0.8572], ["O", 0.2669, 0.0261, 0.3155]]}, "run_times": ["r²SCAN and HSE06 on the channel's crystal in our DFT code (8 atoms): 8 s on 16 vCPUs (Intel Xeon).", "melt, quench and vibrations of the glass with PET-MAD, 6 runs (104 atoms): 1,535 to 2,185 s each on 4 vCPUs (AMD EPYC).", "r²SCAN relaxation of the glass in our DFT code, 6 runs (104 atoms): 171 to 678 s each on 16 vCPUs (AMD EPYC, Intel Xeon).", "levels of the glass in our DFT code, once with HSE06 and twice with dielectric-dependent PBE0, 6 runs (104 atoms): 225 to 460 s each on 16 vCPUs (AMD EPYC, Intel Xeon).", "melt and quench of the insulator on the channel with PET-MAD, 10 runs (265 atoms): 949 to 1,619 s each on 16 vCPUs (AMD EPYC).", "r²SCAN relaxation of the stack in our DFT code, 10 runs (361 atoms): 207 to 441 s each on 16 vCPUs (AMD EPYC, Intel Xeon)."]}